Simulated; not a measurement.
{"formula": "Al2W3O12", "space_group": "Pbcn", "property": "relaxed structure and ground state", "method": {"name": "r²SCANh", "program": "dft", "in_general": "The crystal is relaxed with density functional theory in a plane-wave PAW code, using r²SCANh, a hybrid of r²SCAN with a tenth of exact exchange, with spin. DFT starts from a learned potential's guess (PET-MAD or PET-OMat) where that lies near the starting structure, and from the starting structure too where the guess goes far. A few collinear magnetic orders are tried wherever a moment survives, and the relaxation keeps the starting symmetry unless such an order lowers it. All this is at 0 K, for perfectly ordered crystals, without zero-point energy, spin–orbit coupling, a Hubbard U or long-range dispersion forces. Here r²SCAN relaxes each crystal first and searches its magnetic orders. r²SCANh then relaxes it again on a coarser k-mesh, and its energy is corrected to the usual mesh by the change that r²SCAN shows between the two. That leaves an error of about 2 meV per atom in an insulator, and up to 20 in a metal. Where both functionals give a crystal no moments and a gap of over 0.15 eV, and r²SCAN shows that the coarser mesh displaces its structure, that is corrected in the same way."}, "structure": {"cell": {"a": 12.587, "b": 9.055, "c": 9.139}, "sites": [["Al", "8d", 0.1194, 0.2503, 0.0345], ["W", "4c", 0, 0.5241, 0.25], ["W", "8d", 0.1448, 0.1033, 0.3808], ["O", "8d", 0.0211, 0.1818, 0.4268], ["O", "8d", 0.0644, 0.365, 0.8812], ["O", "8d", 0.0956, 0.4102, 0.1646], ["O", "8d", 0.1393, 0.0896, 0.9082], ["O", "8d", 0.1698, 0.1372, 0.1934], ["O", "8d", 0.2445, 0.1821, 0.492]], "relaxed_in": "r²SCANh", "starting_structure": "a calculated one from the Materials Project", "before_relaxation": {"space_group": "Pbcn", "cell": {"a": 12.608, "b": 9.087, "c": 9.165}, "sites": [["Al", "8d", 0.1197, 0.2502, 0.035], ["W", "4c", 0, 0.524, 0.25], ["W", "8d", 0.1449, 0.1025, 0.3806], ["O", "8d", 0.02, 0.1808, 0.4262], ["O", "8d", 0.0644, 0.365, 0.8827], ["O", "8d", 0.0966, 0.4091, 0.1653], ["O", "8d", 0.14, 0.0914, 0.9075], ["O", "8d", 0.1708, 0.1366, 0.1924], ["O", "8d", 0.2445, 0.1818, 0.4933]]}}, "values": {"volume_Å3_per_atom": 15.32, "density_g_per_cm3": 5.08, "formation_energy_eV_per_atom": -2.576, "band_gap_eV": 5.96, "least_direct_gap_eV": 6.02, "magnetic_order": "none"}, "notes_on_the_results": {"notes": ["Relaxed Al₂W₃O₁₂: space group Pbcn, 68 atoms in the primitive cell, 15.32 Å³ per atom, 5.08 g/cm³", "Neighbours: Al has 6 O at 1.86 to 1.91 Å [AlO₆ octahedron]. W1 and W2 have 4 O at 1.76 to 1.77 Å [WO₄ tetrahedron]. O1, O2, O3, O4, O5 and O6 have 1 W at 1.76 to 1.77 Å and 1 Al at 1.86 to 1.91 Å (W–O–Al 141 to 174°). The shortest Al–W distance is 3.45 Å.", "Formation energy: −2.576 eV per atom, from fcc Al (space group Fm-3m), bcc W (space group Im-3m) and O₂ molecules.", "Magnetism: no moments.", "r²SCAN had relaxed the crystal to 15.41 Å³ per atom.", "Band gap (r²SCANh): 5.96 eV, indirect, from Γ to a point near k = (0, 0.42, 0). At their nearest, the two edges' k-points lie 0.29 Å⁻¹ apart. The least direct gap is 6.02 eV, at a point near k = (0, 0.17, 0). On this structure r²SCAN's gap is 5.09 eV, and its least direct gap is 5.15 eV. Here k is in the reciprocal axes of the conventional cell."]}, "run_times": {"this_calculation": ["The learned potential PET-MAD, first guess at the structure, which DFT may not use (68 atoms): 32 s on 4 vCPUs (AMD EPYC).", "r²SCAN single point, 3 runs (68 atoms): from 16 s (8 k-points, spin-polarised) to 21 s (36 k-points) on 16 vCPUs (AMD EPYC), summing to 56 s.", "r²SCAN single point (68 atoms, 4 k-points): 16 s on 4 vCPUs (AMD EPYC).", "r²SCAN relaxation (68 atoms, 8 k-points, 5 steps): 22 s on 16 vCPUs (AMD EPYC).", "r²SCANh relaxation (68 atoms, 4 k-points, 5 steps): 61 s on 32 vCPUs (AMD EPYC).", "r²SCAN single point with band energies, 3 runs (68 atoms, 8 k-points): from 21 s (bands at 15 k-points) to 52 s (bands at 48 k-points) on 16 vCPUs (AMD EPYC), summing to 99 s.", "r²SCANh single point with band energies (68 atoms, 4 k-points, bands at 2 k-points): 26 s on 32 vCPUs (AMD EPYC).", "Together these used 97 vCPU-minutes."]}}